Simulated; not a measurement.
{"material": "amorphous Hf₀.₆La₀.₄O₁.₅₄N₀.₁₇ on GaAs", "family": "amorphous insulators on silicon, germanium and other cubic channels", "design": {"channel": "GaAs", "host": "Hf", "guest": "La", "share": 0.4, "nitrogen": 0.1}, "what": "one cell of amorphous Hf₀.₆La₀.₄O₁.₅₄N₀.₁₇", "formula": "Hf21La14N6O54", "method": "Quenched from the melt with the learned potential PET-MAD, which also gave the vibrations, and relaxed with its cell in r²SCAN (our DFT code). The gap with vibrations is from one snapshot, so its difference from the gap at rest is noisy. A gap is at Γ. It passes over one filled level for every 20 anions, and up to as many empty ones that are spread over fewer than ten atoms. The optical permittivity is from r²SCAN in VASP.", "check_against_measurements": {"summary": "This method failed its check, against internal photoemission from one group on 12 channels and photoemission from seven groups on silicon. Between channels, a change in the insulator's conduction edge over the channel's valence edge was 0.68 eV off (root mean square), where 0.5 was allowed and predicting no change gives 0.70. A change of insulator was 0.69 eV off for electrons, against 0.64, and 0.87 for holes, against 0.92. Without silica, both were about twice as far off as predicting no change. Against internal photoemission, the conduction edges of insulators other than silica lay 0.5 eV too low on silicon, on average, and 0.5 eV too high on germanium. Barriers for holes were 0.7 eV too high on average, and Al₂O₃'s and HfO₂'s on silicon 0.9 to 2.3 eV too high. Nine of the alloy channels weren't compared, SiGe among them. The channel's gap, which the barrier for electrons subtracts, is unchecked, as are the density, the permittivity and the bonds.", "properties": {}}, "caveats": ["By our own rule, a cell is partly crystallised if its cations' strongest Bragg peak is over half a perfect crystal's. Glassy ones have 0.15 to 0.4 of it, and some lie between.", "The hybrid's gaps of these glasses can miss those of real films by about 2 eV either way. Silica's is 9.9 eV against a measured 8.9 (Afanas'ev and Stesmans, 2000)."], "quench_ps": 13.8, "partly_crystallised": false, "density_g_cm3": 7.93, "optical_permittivity_zz": 4.398, "gap_ev": {"r2scan": 3.951, "hse06": 4.885, "dielectric_dependent_pbe0": 5.436, "dielectric_dependent_pbe0_with_vibrations": 5.234}, "cations": {"Hf": {"anions_around": 5.952, "median_bond_angstrom": 2.104}, "La": {"anions_around": 7.286, "median_bond_angstrom": 2.529}}, "largest_force_left_ev_angstrom": 0.041, "structure_from_learned_potential": {"lattice_angstrom": [[11.157, 0.0, 0.0], [0.0, 11.157, 0.0], [0.0, 0.0, 11.157]], "sites_fractional": [["O", 0.403, 0.9523, 0.428], ["Hf", 0.6434, 0.2138, 0.3316], ["La", 0.3456, 0.3917, 0.8967], ["O", 0.6516, 0.1222, 0.4833], ["La", 0.587, 0.9708, 0.815], ["O", 0.8279, 0.2449, 0.3183], ["O", 0.7834, 0.3223, 0.7896], ["O", 0.166, 0.9788, 0.6669], ["Hf", 0.3088, 0.9116, 0.7428], ["O", 0.3397, 0.2609, 0.4646], ["Hf", 0.2631, 0.6849, 0.9264], ["Hf", 0.6336, 0.5417, 0.4269], ["La", 0.0178, 0.914, 0.8389], ["O", 0.5938, 0.3651, 0.4409], ["O", 0.7128, 0.1031, 0.7264], ["Hf", 0.3314, 0.9364, 0.0397], ["O", 0.1308, 0.1291, 0.4891], ["Hf", 0.963, 0.3172, 0.7214], ["La", 0.7888, 0.172, 0.9383], ["O", 0.0065, 0.4781, 0.1214], ["O", 0.4752, 0.225, 0.2719], ["O", 0.4188, 0.3264, 0.714], ["N", 0.4825, 0.5557, 0.3078], ["O", 0.3846, 0.8297, 0.8945], ["Hf", 0.5776, 0.8853, 0.1772], ["N", 0.9443, 0.5016, 0.7804], ["La", 0.1479, 0.5613, 0.6836], ["La", 0.0846, 0.5657, 0.3929], ["Hf", 0.9794, 0.554, 0.9606], ["O", 0.5424, 0.6739, 0.5122], ["O", 0.1549, 0.5416, 0.9231], ["O", 0.9151, 0.9193, 0.6447], ["O", 0.1867, 0.7077, 0.2732], ["Hf", 0.1239, 0.3526, 0.1837], ["Hf", 0.7491, 0.5009, 0.8201], ["O", 0.9129, 0.0489, 0.4287], ["Hf", 0.9935, 0.2385, 0.4402], ["O", 0.9871, 0.3928, 0.3252], ["N", 0.2484, 0.4595, 0.2643], ["Hf", 0.5342, 0.8544, 0.493], ["O", 0.8005, 0.4914, 0.0022], ["O", 0.6777, 0.8958, 0.5956], ["O", 0.7771, 0.6586, 0.4409], ["O", 0.2265, 0.0267, 0.9], ["La", 0.299, 0.1052, 0.3318], ["La", 0.8307, 0.7216, 0.6265], ["O", 0.5745, 0.4831, 0.8719], ["O", 0.3421, 0.0938, 0.1215], ["N", 0.9633, 0.7325, 0.9891], ["O", 0.4385, 0.8253, 0.6543], ["O", 0.5119, 0.9722, 0.0269], ["La", 0.5857, 0.4993, 0.0911], ["O", 0.4551, 0.3364, 0.0534], ["La", 0.2643, 0.1962, 0.6433], ["Hf", 0.5114, 0.1719, 0.0924], ["O", 0.9575, 0.6751, 0.2694], ["O", 0.3368, 0.5842, 0.7904], ["O", 0.6408, 0.0661, 0.2036], ["O", 0.8684, 0.863, 0.1848], ["N", 0.726, 0.6942, 0.8201], ["O", 0.4113, 0.0567, 0.7281], ["O", 0.1443, 0.2948, 0.796], ["O", 0.6783, 0.5058, 0.6334], ["Hf", 0.3691, 0.4228, 0.3951], ["Hf", 0.8491, 0.3828, 0.1882], ["O", 0.6441, 0.8365, 0.3402], ["Hf", 0.3441, 0.6398, 0.219], ["Hf", 0.7838, 0.7762, 0.9742], ["Hf", 0.1094, 0.1659, 0.9427], ["N", 0.6674, 0.74, 0.1127], ["Hf", 0.0508, 0.7939, 0.1691], ["O", 0.0556, 0.3669, 0.5675], ["O", 0.0978, 0.1987, 0.2727], ["O", 0.0383, 0.6938, 0.5613], ["La", 0.5175, 0.6337, 0.7185], ["O", 0.175, 0.7697, 0.7883], ["O", 0.1987, 0.8079, 0.0504], ["La", 0.6072, 0.284, 0.6535], ["O", 0.1969, 0.2893, 0.0345], ["O", 0.3746, 0.5974, 0.0491], ["O", 0.739, 0.5266, 0.2589], ["O", 0.8778, 0.2202, 0.5856], ["O", 0.2771, 0.5201, 0.5112], ["O", 0.938, 0.2571, 0.0822], ["Hf", 0.7827, 0.7198, 0.2669], ["O", 0.4069, 0.8244, 0.1818], ["O", 0.7831, 0.9453, 0.9229], ["Hf", 0.7932, 0.0464, 0.5754], ["O", 0.0202, 0.0297, 0.0219], ["O", 0.97, 0.1563, 0.8225], ["La", 0.9237, 0.0643, 0.2093], ["O", 0.6832, 0.303, 0.146], ["O", 0.0904, 0.9367, 0.2687], ["La", 0.0729, 0.9217, 0.4902], ["O", 0.5882, 0.1646, 0.9272]]}, "structure_after_r2scan": {"lattice_angstrom": [[11.124, 0.213, 0.131], [0.213, 11.041, 0.004], [0.131, 0.004, 11.328]], "sites_fractional": [["O", 0.4001, 0.9498, 0.4308], ["Hf", 0.6425, 0.2166, 0.3287], ["La", 0.3517, 0.3878, 0.8973], ["O", 0.6542, 0.128, 0.4794], ["La", 0.5857, 0.9723, 0.813], ["O", 0.827, 0.2474, 0.316], ["O", 0.7849, 0.3232, 0.7903], ["O", 0.1684, 0.9828, 0.6668], ["Hf", 0.306, 0.9179, 0.753], ["O", 0.3424, 0.2564, 0.4645], ["Hf", 0.2619, 0.6836, 0.9261], ["Hf", 0.6283, 0.5471, 0.4157], ["La", 0.0125, 0.9183, 0.8381], ["O", 0.5893, 0.3722, 0.4397], ["O", 0.7088, 0.1063, 0.7235], ["Hf", 0.3294, 0.934, 0.0418], ["O", 0.1331, 0.1283, 0.4861], ["Hf", 0.963, 0.3161, 0.7192], ["La", 0.7826, 0.1751, 0.9388], ["O", 0.0089, 0.4737, 0.1165], ["O", 0.4724, 0.2431, 0.2723], ["O", 0.4186, 0.3289, 0.7101], ["N", 0.4821, 0.5585, 0.3013], ["O", 0.3852, 0.8253, 0.8977], ["Hf", 0.5714, 0.8837, 0.1802], ["N", 0.9455, 0.5034, 0.7779], ["La", 0.156, 0.5567, 0.6831], ["La", 0.085, 0.5605, 0.395], ["Hf", 0.9822, 0.5506, 0.9571], ["O", 0.5359, 0.6736, 0.5125], ["O", 0.1587, 0.5385, 0.9208], ["O", 0.9151, 0.9168, 0.6424], ["O", 0.1842, 0.7083, 0.2818], ["Hf", 0.1308, 0.352, 0.1819], ["Hf", 0.7502, 0.5036, 0.8219], ["O", 0.9166, 0.0497, 0.4309], ["Hf", 0.9928, 0.238, 0.4397], ["O", 0.9875, 0.3919, 0.3209], ["N", 0.2514, 0.4567, 0.2615], ["Hf", 0.5342, 0.8547, 0.4959], ["O", 0.8028, 0.4921, 0.9995], ["O", 0.6806, 0.897, 0.5888], ["O", 0.7766, 0.6564, 0.438], ["O", 0.2229, 0.024, 0.9079], ["La", 0.2968, 0.1036, 0.3343], ["La", 0.8324, 0.715, 0.6232], ["O", 0.576, 0.4818, 0.8741], ["O", 0.3411, 0.0929, 0.1268], ["N", 0.9612, 0.7307, 0.9852], ["O", 0.4449, 0.8361, 0.6611], ["O", 0.5107, 0.9676, 0.0286], ["La", 0.5864, 0.4995, 0.0885], ["O", 0.4555, 0.3396, 0.0572], ["La", 0.2635, 0.2002, 0.6414], ["Hf", 0.5053, 0.1713, 0.0967], ["O", 0.9595, 0.6685, 0.265], ["O", 0.3397, 0.5825, 0.79], ["O", 0.6303, 0.0674, 0.2085], ["O", 0.8703, 0.8654, 0.1912], ["N", 0.7205, 0.7008, 0.8201], ["O", 0.4052, 0.0631, 0.7399], ["O", 0.1378, 0.2941, 0.796], ["O", 0.6842, 0.5088, 0.6422], ["Hf", 0.3764, 0.4141, 0.3864], ["Hf", 0.8529, 0.3836, 0.1855], ["O", 0.6389, 0.8332, 0.3395], ["Hf", 0.3399, 0.6399, 0.216], ["Hf", 0.7814, 0.7765, 0.9716], ["Hf", 0.0971, 0.1702, 0.9499], ["N", 0.6707, 0.7407, 0.1151], ["Hf", 0.0517, 0.7931, 0.1735], ["O", 0.0545, 0.3645, 0.5649], ["O", 0.1012, 0.1968, 0.2704], ["O", 0.042, 0.6913, 0.5626], ["La", 0.5193, 0.6389, 0.7219], ["O", 0.1755, 0.7726, 0.7914], ["O", 0.2, 0.8021, 0.0567], ["La", 0.6107, 0.2931, 0.6513], ["O", 0.1998, 0.2866, 0.0306], ["O", 0.3745, 0.596, 0.0477], ["O", 0.7402, 0.5266, 0.2547], ["O", 0.8765, 0.2214, 0.5855], ["O", 0.2772, 0.5109, 0.5058], ["O", 0.9471, 0.2528, 0.0729], ["Hf", 0.7853, 0.7197, 0.2655], ["O", 0.4026, 0.8232, 0.1836], ["O", 0.7831, 0.9472, 0.9203], ["Hf", 0.7928, 0.0466, 0.5741], ["O", 0.0175, 0.0234, 0.0238], ["O", 0.9683, 0.1526, 0.8236], ["La", 0.9287, 0.0652, 0.2121], ["O", 0.691, 0.3018, 0.1423], ["O", 0.0911, 0.9348, 0.2712], ["La", 0.0776, 0.9183, 0.4945], ["O", 0.5823, 0.1636, 0.9324]]}, "run_times": ["r²SCAN and HSE06 on the channel's crystal in our DFT code (8 atoms): 46 s on 16 vCPUs (Intel Xeon).", "melt, quench and vibrations of the glass with PET-MAD, 6 runs (95 atoms): 2,082 to 2,188 s each on 4 vCPUs (AMD EPYC).", "r²SCAN relaxation of the glass in our DFT code, 6 runs (95 atoms): 188 to 1,425 s each on 16 vCPUs (AMD EPYC, Intel Xeon).", "levels of the glass in our DFT code, once with HSE06 and twice with dielectric-dependent PBE0, 6 runs (95 atoms): 432 to 1,003 s each on 16 vCPUs (AMD EPYC, Intel Xeon).", "melt and quench of the insulator on the channel with PET-MAD, 10 runs (222 atoms): 527 to 1,521 s each on 16 vCPUs (AMD EPYC, Intel Xeon).", "r²SCAN relaxation of the stack in our DFT code, 10 runs (222 atoms): 292 to 665 s each on 16 vCPUs (AMD EPYC, Intel Xeon)."]}